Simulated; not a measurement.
{"formula": "Sr2Ti3O8", "space_group": "C2/m", "property": "point defect", "of": {"defect": "interstitial H"}, "method": {"name": "DD-RSH-CAM supercell at one k-point, with the atoms held where r²SCAN left them after a search in PBEsol, and corrected for its size", "program": "VASP 6.6.1, with our DFT code for the band gap and the permittivities, and pydefect 0.10.1 for the correction", "known_error": "This sort of defect wasn't checked systematically, but donors' levels deeper than 0.1 eV were 0.4 eV from measured ones on average, and anion vacancies' 0.2 eV."}, "notes": ["Charges from +1 to −1 were calculated, in a supercell of 65 atoms whose images lie 9.5 Å apart. There, at one mean-value k-point, away from Γ, VASP relaxed eleven defect structures with PBEsol, and then, with r²SCAN, the best at each charge that the defect held. A relaxation stops, often at its first step in the second functional, once it is predicted to gain under 4 meV more in the first or 8 meV in the second, and that gain is counted. One that runs out of steps may have up to 50 meV left. The size correction (after Kumagai and Oba) uses a static permittivity of 11 to 181 by axis.", "VASP then ran DD-RSH-CAM on three of the defect's structures and on the perfect cell, with the atoms held. Those are the states that were stable in r²SCAN or might become so, and the hybrid hasn't tested any other charge. The valence-band top is the perfect cell's highest level, moved by r²SCAN's step from its k-point to the true top, and the gap of 6.0 eV is DD-RSH-CAM's by our DFT code. DD-RSH-CAM's share of exact exchange falls from 100% at short range to 23% at long range, which is the inverse of the crystal's electronic permittivity, and is half way between at 0.3 Å. Where a band edge is made of d levels whose shell isn't full, DD-RSH-CAM's gap can be far too wide: by 1 to 3 eV in the monoxides from MnO to NiO (Liu et al., 2020, J. Phys.: Condens. Matter 32, 015502). In our tests it is 0.7 eV too wide in TiO₂, whose shell is empty, and in LiCoO₂, whose cobalt has no moment, it is 6.5 eV where HSE06 gives 4.2.", "Only its likeliest places were calculated, so a lower one may have been missed. Only the nearest neighbours are listed, so longer bonds may be left out.", "The remaining notes are on the crystal's structure and ground state.", "In a wide-gap oxide of Ti, V, Nb, Ta, Mo or W, the gap in r²SCAN is typically 0 to 15% below the measured edge of absorption, by our tests."], "caution": "Some of these results are doubtful; see the notes after them.", "values": {"host_band_gap_eV": 6.02, "stable_charges": null, "transition_levels": [{"charges": "+1/0", "above_valence_band_eV": null, "below_conduction_band_eV": null}, {"charges": "0/-1", "above_valence_band_eV": null, "below_conduction_band_eV": null}]}, "structure": {"cell": {"a": 11.724, "b": 6.137, "c": 5.12, "beta": 110.07}, "sites": [["Sr", "4i", 0.2758, 0, 0.832], ["Ti", "2a", 0, 0, 0], ["Ti", "4h", 0, 0.2652, 0.5], ["O", "4i", 0.0947, 0, 0.3994], ["O", "4i", 0.3988, 0, 0.5316], ["O", "8j", 0.0961, 0.2176, 0.8861]], "relaxed_in": "r²SCAN", "starting_structure": "a calculated one, made by putting other elements into a structure from the Materials Project or the Crystallography Open Database and relaxing it with the learned potential PET-OMat"}, "ground_state": {"method": "r²SCAN", "program": "our DFT code", "energy_above_hull_meV_per_atom": 46, "magnetic_order": "none"}, "notes_on_the_results": {"notes": ["The study in r²SCAN has these doubts. An electron traps itself beside it by 0.72 eV, and in the perfect crystal by 0.63 eV, so the defect hardly binds it, and the energy and levels at a charge of 0 aren't counted. The hybrid ran only on its structures, so a level beside a charge of 0 isn't settled here either.", "As the Fermi level rises through the gap, the defect's charge seems to go from +1 to 0, then −1. (+1/0) isn't settled, and came out 4.56 eV above the valence-band top and 1.46 eV below the conduction-band bottom. (0/−1) isn't settled, and came out 5.46 eV above the valence-band top and 0.56 eV below the conduction-band bottom.", "Counting from the valence-band top, the study from r²SCAN's energies, in HSE06's gap of 4.5 eV, has (+1/0) at 3.78 eV; (0/−1) unsettled at 4.02 eV. That puts (+1/0) 0.72 eV below HSE06's conduction-band bottom. That study's energy at a charge of 0 isn't plain r²SCAN's, whose self-interaction tends to spread a carrier. The trapped electron's energy is taken from its orbital, as calculated in the same structure without that carrier. Not all of that study's levels are settled.", "At a charge of +1, it has 1 O at 0.98 Å. At a charge of 0, with one unpaired electron and 89% of the atoms' spin on one Ti, it has 1 O at 0.98 Å. At a charge of −1, it has 2 Ti at 1.83 to 2.01 Å and 1 O at 2.12 Å, and one O atom has moved 1.1 Å away from it.", "At a charge of 0, DD-RSH-CAM leaves a force of 1.5 eV/Å, net of any in the perfect cell, on an atom, so that state might gain up to some tenths of an eV by relaxing. With self-interaction taken out, the study in r²SCAN traps an electron 0.72 eV from the conduction-band bottom, at a charge of 0. Methods can differ by half an eV or more on such a carrier, even on one structure."]}, "run_times": {"this_property": ["Our DFT code, r²SCAN DFPT permittivity and Born charges with their ground state (13 atoms, 60 k-points, further k-points of its own for the field's response): 12 s on 16 vCPUs (AMD EPYC).", "Our DFT code, RPA@r²SCAN dielectric matrix at one q-point with its ground state (13 atoms, 4 k-points, 722 empty bands, 150 eV screening cutoff): 10 s on 16 vCPUs (AMD EPYC).", "Our DFT code, DD-RSH-CAM single point (13 atoms, 30 k-points): 28 s on 16 vCPUs (AMD EPYC).", "Our DFT code, DD-RSH-CAM's screened stand-in single point with band energies (13 atoms, 30 k-points, bands at 10 k-points): 78 s on 16 vCPUs (AMD EPYC).", "Our DFT code, r²SCAN single point (13 atoms, 60 k-points): 4 s on 4 vCPUs (AMD EPYC).", "Our DFT code, HSE06 single point with band energies (13 atoms, 30 k-points, bands at 10 k-points): 75 s on 16 vCPUs (AMD EPYC).", "Our DFT code, r²SCAN single point with band energies (13 atoms, 135 k-points, bands at 4 k-points): 9 s on 4 vCPUs (AMD EPYC).", "Our DFT code, r²SCAN DFPT Γ-point phonons, permittivity and Born charges with their ground state (13 atoms, 60 k-points, further k-points of its own for the field's response): 26 s on 16 vCPUs (AMD EPYC).", "Our DFT code, r²SCAN DFPT Γ-point phonons with their ground state (13 atoms, 216 k-points): 36 s on 16 vCPUs (AMD EPYC).", "pydefect, finite-size charge corrections, 20 runs: 2 to 4 s each on 4 vCPUs, summing to 60 s.", "Its runs, timed or not, include those on the perfect crystal, and the semilocal search for the defect's structures."]}}